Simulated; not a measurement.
{"formula": "Fe2Co4Ge2C", "space_group": "I4/mmm", "property": "altermagnetism and spin splitting", "method": {"name": "r²SCAN", "program": "dft", "known_error": "Its classing of a given order agreed with a second analysis for all 137 antiferromagnets in our tests, so it is as sure as the calculated order and structure."}, "notes": ["In the calculated order, spins are parallel out to 2.67 Å, and opposed in all of the Co–Fe pairs at 2.71 Å and in none of the Fe–Fe pairs at 3.00 Å. The real crystal's pattern can be another.", "The remaining notes are on the crystal's structure and ground state.", "r²SCAN puts the magnetic metals Cr, Fe and Co too low in energy beside many of their compounds, so one that has been made can seem unstable, most of all where that element is among its competing phases.", "r²SCAN can give a metal moments that are too large, or that the real one lacks, and can choose the wrong order."], "structure": {"cell": {"a": 5.371, "c": 6.894}, "sites": [["Fe", "4e", 0, 0, 0.2822], ["Co", "8h", 0.2483, 0.2483, 0], ["Ge", "4d", 0, 0.5, 0.25], ["C", "2a", 0, 0, 0]], "relaxed_in": "r²SCAN", "starting_structure": "a calculated one from the Alexandria database"}, "values": {"is_altermagnet": false, "largest_spin_moment_within_a_sphere_μB": 2.6, "best_other_order_less_best_altermagnet_meV_per_magnetic_atom": -171}, "ground_state": {"method": "r²SCAN", "program": "dft", "energy_above_hull_meV_per_atom": 216, "magnetic_order": "antiferromagnetic"}, "notes_on_the_results": {"notes": ["It isn't an altermagnet, since a translation takes one spin's atoms to the other's, which makes the two spins' bands the same at every k-point. Of the orders that were searched, the best altermagnet lies 171 meV per Fe or Co atom higher. That compares the best order of each sort on the structure and k-points of the search's rougher runs, and so leaves out what each gains by relaxing."]}}